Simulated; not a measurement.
{"title": "Selective deposition: Ru(tmm)(CO)₃ [tricarbonyl(trimethylenemethane)ruthenium] on a layer of the inhibitor hexyne [3-hexyne] on a disordered RuO₂ layer on Ru(0001), with 3.8 OH per nm² (a model of ruthenium's native oxide)", "layer": {"each_molecule_binds_by": "hexyne → C₆H₁₀*", "molecules_in_the_full_cell": 1, "molecules_per_nm2": 0.6, "note": "The layer is taken as given here, whether or not it would form and last at a process's temperature."}, "notation": "A star marks what is bound to the surface, and an inhibitor's group is written as its formula in square brackets.", "series": [{"series": "Selective deposition: Ru(tmm)(CO)₃ [tricarbonyl(trimethylenemethane)ruthenium] on a layer of hexyne [3-hexyne] on each surface", "what_changes": "the surface"}, {"series": "Selective deposition: each precursor on a layer of hexyne [3-hexyne] on a disordered RuO₂ layer on Ru(0001), with 3.8 OH per nm² (a model of ruthenium's native oxide)", "what_changes": "the precursor"}, {"series": "Selective deposition: Ru(tmm)(CO)₃ [tricarbonyl(trimethylenemethane)ruthenium] on a layer of each inhibitor on a disordered RuO₂ layer on Ru(0001), with 3.8 OH per nm² (a model of ruthenium's native oxide)", "what_changes": "the inhibitor"}], "method": {"slab": "The slab has 3 atomic layers of the metal, of which the lowest is held at the bulk's places, under 16 formula units of RuO₂ that a learned potential cooled from 1400 K. r²SCAN+rVV10 chose the places of three split water molecules, and then relaxed shaken forms and the potential's annealed ones, until 60 further shakes gained under 0.02 eV. Learned potentials proposed the layer's packing. For this record DFT relaxed all but the 25 held atoms of the slab's 148 (Ru₉₁C₆H₁₆O₃₅), in a periodic cell of 13.49 by 13.49 Å at 120° (1.57 nm²) that is 27.5 Å high.", "dft": "Plane-wave PAW DFT, with a cutoff of 540 eV (around which the plane waves fade out), the single k-point (0.25, 0.25), Gaussian smearing of 0.2 eV and a dipole correction. Each gas is one molecule in a box, at the same cutoff. Structures were converged on r²SCAN+rVV10's own forces, to 0.05 eV/Å, or at worst 0.1, unless a doubt says otherwise, by our optimiser, in which a learned potential only chooses the next point. Each energy is then a single point with a search for lower electronic states, magnetic ones included. The values in optB88-vdW and rev-vdW-DF2 are such single points on r²SCAN+rVV10's structures, and not those methods' own minima or saddles.", "search": "The structures were proposed by the potential PET-MAD (PET-MAD-S 1.6, learned from r²SCAN without spin), with D3(BJ) added. For binding, the whole precursor was dropped on the layer from up to 32 starts, and the lowest were briefly annealed with the layer. A reaction's own start counts as bound too, unless the potential's way in to it has a hump that would hinder it. A lower start behind such a hump is noted, or listed as a reaction if it binds by over 1.8 eV. Each search's energies count from the lowest, in DFT, of a few forms of the layer alone, among them any lower one that it had itself made. These reactions were searched, unless a note says otherwise: the sort that is fastest on the clean face and up to two others, at the roomiest places that the layer leaves, and the likeliest of a few sorts of attack on the inhibitor. For each, the precursor was lowered into the layer from up to 32 starts, held with its bonds half made, and annealed. The lowest structures were climbed to saddles, or scanned along those bonds. Where the top was low, the precursor was also drawn back out by stages, to look for a higher point on its way in. DFT then converged the best path's top and its products, but didn't follow the path between them. A saddle has a negative curvature in DFT along the reacting bonds, and may have soft unstable motions besides. Where none was reached, the top is a structure that springs held, without the springs' energy, which can lie above or below the true saddle. Where the way in has a top too, the values are for the one whose free energy at 500 K is estimated to be higher, and each rate takes whichever is higher by its own method and temperature. A second learned potential also annealed some of the best structures, and its structure is used where DFT found that clearly lower. A lower pose or path, or another reaction altogether, may exist.", "states": "All of these are r²SCAN+rVV10's, unless a key names another method. An atom's number is its place in the cell, and a bonded neighbour is any atom within about 1.3 times the sum of the covalent radii, which at a saddle can be a mere contact. Energies count from the surface before the step, with any arriving gas far away. Atoms' moments are Hirshfeld's. The dipole is the whole cell's, and is positive where its positive end is on top. The room above a site is the mean distance to the inhibitors' nearest heavy atom from points 1.5, 3 and 4.5 Å above it, each counted up to 6 Å. Positions are those of the precursor and the atoms that hold it, with the vacuum along +z.", "rates": "Rates are by transition-state theory, from each named method's energies on r²SCAN+rVV10's structures, with a value for each temperature. The spread is the range of the methods' logarithms. rev-vdW-DF2 and optB88-vdW are close kin, so their agreement shows little. Gases are ideal, with their translation, rigid rotation, symmetry number and spin. Estimated vibrations come from a rule of ours, which turns a gas's rigid motions into soft vibrations and is fitted to calculated ones, so their prefactors are only typical ones. On 919 calculated states, most of them outside that fit, it misses the free energy's thermal part by 12% on average (about 13-fold in a rate at 280 °C), and by far more with bulky ligands, so it's shifted to match a like calculated state where there is one. For a bulky precursor that is bonded or reacting on an insulator's layer, that shift instead comes from fits of ours to how tightly its structure is held, made on about 4,000 calculated states. With each face left out in turn, they miss those states' thermal part by 5% on average (about threefold in a rate at 250 °C). They're less sure in the most crowded states, and at a top that is no saddle. On a conductor's layer the same fits are used, and are less sure, since they were made on insulators. They're corrected there by half of their mean miss on the clean face, for that precursor or else for others. Every site is taken to cover 0.2 nm², to match the calculated one, to ignore its neighbours and to trap each molecule that strikes it while it's empty. Desorption follows from that by detailed balance. “At once” marks a constant over kT/h, about 10¹³ s⁻¹, where this theory fails and no spread is given. A reaction's rate is how fast an unreacted site is converted for good, if that were its only reaction. A product can fall back until its by-product leaves, or until a further step uses it up, which is assumed to take a second. Only the time that a site spends unreacted is counted, so a rate can exceed that step's. The rate includes the wait for a molecule, so it can't exceed the collisions, and methods that all reach that limit may still differ on the barrier. Tunnelling, other conformers and a weakly bound molecule's free gliding are left out, so the spread isn't the whole error. These are single steps on an ideal face, and not rates of growth."}, "known_errors": ["This method's transition states missed our check against measurements: r²SCAN+rVV10 put 18 of 19, mostly of small molecules on silicon and metals, lower against the gas than experiments do, and was off by 0.38 eV on average (76% of their mean size, or 3.7 decades in a rate at 250 °C), and rev-vdW-DF2 by 0.30 eV (59%). A second check judged r²SCAN+rVV10's mean errors by pass marks that we fixed beforehand. Its measurements are mostly of small molecules, and its desorptions mostly of weakly bound ones, near 200 K. The 55 free-energy barriers to desorption from metals were 22% off, mostly too high, which passes, but is no better than guessing one value for all (rev-vdW-DF2 was 30% off, mostly too low, and misses). Without Au and Ag r²SCAN+rVV10's error is 32%, which would miss. The 31 on bare oxides and graphite were 18% off, which passes (rev-vdW-DF2 was 29% off, and misses). The 20 prefactors of desorption were 1.5 decades off, mostly too high, which only just passes, but is no better than guessing one value for all. The 16 free-energy barriers to a first reaction on metals were 26% off, mostly too low, which misses (rev-vdW-DF2 was 26% off, mostly too low, and misses). The 14 free-energy barriers to a layer's decomposition on metals were 51% off, mostly too high, which misses, and is no better than guessing one value for all (rev-vdW-DF2 was 50% off, and misses). The worst was four times too high, in a perfect layer that left its fragments no free site, and 3 more layers gave no value. The 10 chances that a precursor reacts at a collision were 4.2 decades off, too high in 8, which misses, and is no better than guessing one value for all (rev-vdW-DF2 was 4.0 decades off, too high in 8, and misses). About half of those references are our estimates from the dose that saturates a face, whereas the calculation is for its best site. The 12 chances that H₂ or CH₄ reacts at a collision with a metal were 1.6 decades off, too high in 12, which passes (rev-vdW-DF2 was 1.0 decades off, too high in 10, and passes). The 43 full layers' densities were 27% off, which misses. On metals the outcome was right for 42 of 43 molecules that react on heating, and 18 of 27 that leave whole, which misses. Another 5 of its slowest cases hadn't ended. No rate was checked for a precursor of Mo, Ru or Hf, on a native oxide, or for any precursor on a layer.", "The layer is one packing in a small periodic cell, on an ideal slab, and a missing molecule repeats in every cell. A real layer has a range of gaps, and boundaries and dirt, and can spread aside to make room. A co-reactant can also change it, as by hydrolysing a silane's remaining ligands. So these numbers don't say whether a real film grows. No barrier in a layer has been checked against a measurement.", "Forty cases on layers were searched again, from another seed and with twice the effort. In r²SCAN+rVV10, 76 bound states moved by 0.06 eV on average (5% of the binding), and three were lower by 0.2 to 0.9 eV. 126 reactions' tops moved by 0.15 eV (13% of their mean distance from the gas's level): 12 were lower by 0.2 to 1.3 eV, and 14 higher by 0.2 to 1.0. So the fastest rate at 250 °C moved over a hundredfold on 17 of 75 faces. Both searches share their potentials and their rules for sites, and can miss the same path.", "Outside the rates, energies are electronic ones, extrapolated to no smearing, with no zero-point, thermal or entropy terms and no spin–orbit coupling. They hold for this slab and coverage, and the slab's size wasn't varied for this case.", "These are calculated steps on ideal slabs, and no forecast of whether or where a film grows, even where the methods agree. A rule that we built on such steps called 22 of 50 published cases of selective deposition rightly (44%), where always saying “no selectivity” gets 25."], "on_the_full_layer": {"the_layer_alone": {"room_above_the_roomiest_site_Å": 6.0, "moments_muB": {"cell": -2.0}, "work_function_eV": 4.62, "cell's_moment_by_method_muB": {"r²SCAN+rVV10": 2.0, "rev-vdW-DF2": 0.0, "optB88-vdW": 0.0}, "dipole_e_Å": 0.56}, "binding": {"value": {"quantity": "adsorption energy of the whole precursor, which is negative where it binds", "eV": {"r²SCAN+rVV10": -1.01, "optB88-vdW": -1.07, "rev-vdW-DF2": -0.78}, "agreement": "The slab's 3 methods with dispersion agree on the sign, and span 0.29 eV, or 29% of r²SCAN+rVV10's value."}, "held_by": "hydrogen bonding of its O to the face's H", "shortest_distances_Å": {"its O to the face's H": 2.08}, "height_of_its_Ru_above_the_undisturbed_layer's_highest_heavy_atom_Å": -0.2, "bader_charge_of_the_bound_molecule_e": 0.02, "notes": ["In optB88-vdW the atoms' moments differ much from r²SCAN+rVV10's in the bound precursor and the layer alone.", "In rev-vdW-DF2 the atoms' moments differ much from r²SCAN+rVV10's in the bound precursor and the layer alone."]}, "reactions": [{"sort": "addition of the face's O–H to its tmm ligand and its Ru", "equation": "O–H* + Ru(tmm)(CO)₃ → O–Ru(CO)₃(tmm·H)*"}, {"sort": "loss of its CO to the gas", "equation": "Ru(tmm)(CO)₃ → Ru(tmm)(CO)₂* + CO"}], "not_searched": ["No attack on the inhibitor was searched, since none of the usual sorts suits it and this precursor.", "The clean face's reaction Ru(tmm)(CO)₃ → Ru(CO)₃* + tmm* wasn't searched here.", "The clean face's reaction Ru(tmm)(CO)₃ → C₇H₅O₃Ru* + H*, by C–H scission wasn't searched here.", "The clean face's reaction Ru(tmm)(CO)₃ → Ru(tmm)(CO)₂* + CO*, and then CO leaves to the gas wasn't searched here."], "rates": {"celsius": [150, 250, 350], "gas_pressure_Pa": 10, "log10_collisions_with_a_site_per_second": [4.2, 4.2, 4.1], "the_whole_molecule": {"vibrations": "estimated", "entropy_of_adsorption_J_per_mol_K_at_250_C_and_1_bar": -184, "desorption": {"log10_prefactor_per_second_at_250_C": 17.6, "arrhenius_activation_energy_eV_at_250_C": {"r²SCAN+rVV10": 0.9, "rev-vdW-DF2": 0.67, "optB88-vdW": 0.96}, "log10_rate_constant_per_second": {"r²SCAN+rVV10": [6.9, 8.9, 10.3], "rev-vdW-DF2": [9.6, 11.1, 12.1], "optB88-vdW": [6.1, 8.3, 9.8], "spread": [3.5, 2.8, 2.3]}}, "log10_share_of_sites_taken_if_it_did_not_react": {"r²SCAN+rVV10": [-2.6, -4.8, -6.2], "rev-vdW-DF2": [-5.4, -7.0, -8.0], "optB88-vdW": [-1.9, -4.2, -5.7], "spread": [3.5, 2.8, 2.3]}}, "reactions": [{"equation": "O–H* + Ru(tmm)(CO)₃ → O–Ru(CO)₃(tmm·H)*"}, {"equation": "Ru(tmm)(CO)₃ → Ru(tmm)(CO)₂* + CO"}]}}, "notes_on_the_results": {"doubts": ["This is one patch of 1.6 nm², whose sites differ from each other and from other patches', and it has many forms of much the same energy. Its thickness and oxygen content were set, and not calculated. In r²SCAN+rVV10 some of its Ru have weak moments, which weren't checked against a measurement."]}, "run_times": ["annealing of the layer with the learned potential PET-MAD and D3(BJ) (148 atoms): 382 s on 16 vCPUs (Intel Xeon).", "search for the precursor's poses on the layer with the learned potential PET-MAD and D3(BJ) (165 atoms): 894 s on 16 vCPUs (AMD EPYC).", "search for the precursor's reaction in the layer with the learned potential PET-MAD and D3(BJ), 2 runs (165 atoms): 2,430 to 2,589 s each on 16 vCPUs (AMD EPYC, Intel Xeon).", "r²SCAN+rVV10 relaxation of a molecule in the DFT code, with the learned potential PET-MAD choosing the steps, 2 runs (2 to 17 atoms): 14 to 42 s each on 8 vCPUs (AMD EPYC).", "r²SCAN+rVV10 single point of a molecule in the DFT code, with a search for lower electronic states, 2 runs (2 to 17 atoms): 18 to 45 s each on 8 vCPUs (AMD EPYC).", "r²SCAN+rVV10 relaxation, with the learned potential PET-MAD choosing the steps, 4 runs (148 to 165 atoms): 1,293 to 1,937 s each on 16 vCPUs (AMD EPYC).", "anneals by molecular dynamics, and relaxations with a learned potential, and not DFT, 4 runs (165 atoms): 78 to 189 s each on one shared H100.", "a run of the DFT code that needed more memory, 7 runs (165 atoms): 1,240 to 7,969 s each on 16 vCPUs (AMD EPYC, Intel Xeon).", "r²SCAN+rVV10 relaxation, with the learned potential PET-MAD choosing the steps, 3 runs (165 atoms): 1,365 to 2,047 s each on 32 vCPUs (AMD EPYC, Intel Xeon).", "r²SCAN+rVV10 single point, with a search for lower electronic states, 8 runs (148 to 165 atoms): 915 to 3,932 s each on 16 vCPUs (AMD EPYC, Intel Xeon).", "r²SCAN+rVV10 search for a saddle in the DFT code, with the learned potential PET-MAD choosing the steps, 2 runs (165 atoms): 1,258 to 1,353 s each on 32 vCPUs (AMD EPYC).", "r²SCAN+rVV10 held relaxation, with the learned potential PET-MAD choosing the steps, 2 runs (165 atoms): 1,152 to 1,382 s each on 32 vCPUs (AMD EPYC).", "r²SCAN+rVV10 held relaxation, with the learned potential PET-MAD choosing the steps (165 atoms): 1,497 s on 16 vCPUs (Intel Xeon).", "rev-vdW-DF2 single point, with a search for lower electronic states, 7 runs (148 to 165 atoms): 430 to 1,590 s each on 16 vCPUs (AMD EPYC, Intel Xeon).", "optB88-vdW single point, with a search for lower electronic states, 7 runs (148 to 165 atoms): 460 to 1,394 s each on 16 vCPUs (AMD EPYC, Intel Xeon).", "rev-vdW-DF2 single point of a molecule in the DFT code, with a search for lower electronic states, 2 runs (2 to 17 atoms): 12 to 36 s each on 8 vCPUs (AMD EPYC).", "optB88-vdW single point of a molecule in the DFT code, with a search for lower electronic states, 2 runs (2 to 17 atoms): 10 to 38 s each on 8 vCPUs (AMD EPYC)."]}